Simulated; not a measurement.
{"step": "SiH2* → SiH* + H*", "face": "C54-TiSi₂(111)", "about": "Part of a network of reactions for the thermal atomic layer deposition of TiSi2 on itself. The slab was cut from the crystal at rev-vdW-DF2's lattice (a = 4.805, b = 8.267, c = 8.541 Å), and is 6.9 Å thick, with its lowest 42% of atoms held and Si outermost. In rev-vdW-DF2 it had the lowest surface energy of 26 endings of 9 low-index faces that aren't polar, each in its smallest cell, at chemical potentials midway between those of the film's equilibria with its two neighbouring solids. In rev-vdW-DF2's tests of this slab with Cl, CO and an adatom, a finer k-mesh than the energies' moved an energy of adsorption by up to 0.01 eV (1.1%), a wider cell (where the site was the same) by 0.006 eV (0.5%), and more held layers by 0.04 eV (3.5%), where the percentages are of those energies' mean size. The film is taken to be this form of the crystal, though it may grow in another, or be amorphous.", "method": "Plane-wave PAW DFT in our DFT code. rev-vdW-DF2 made the structures and vibrations, from starts that learned potentials proposed, and r²SCAN+rVV10, optB88-vdW and RPBE are single points on those structures. optB88-vdW is close kin to rev-vdW-DF2, so their agreement shows little, and RPBE has no dispersion, so it binds large fragments too weakly. A star marks what is adsorbed. Each fragment is alone in its cell on a clean face, where a film that grows is crowded and rough. Energies are electronic, with no zero-point energy unless they say so. The slab is Ti24Si48, with its lowest 30 atoms held, in a cell of 1.36 nm² by 22.5 Å, with a dipole correction. Its k-mesh is 2×2 shifted for structures and 3×3 for energies, which are extrapolated from a Gaussian smearing of 0.2 eV. Each energy had a search for lower electronic states. rev-vdW-DF2's also tested for a magnet, and the other methods have spin only where it found one. Wavenumbers are with the slab held still, so by the reduced mass the stretch of a bond to one of its atoms is too low, by up to about half where that atom is much the lighter. Reactants and products are each at their lowest found, and apart, from runs that aren't among those timed here. Atoms count as bonded within 1.22 times the sum of their covalent radii plus 0.1 Å, and hollows of different stacking aren't told apart.", "search": "The learned potential PET-MAD began 18 scans and 40 guesses with the bonds half made, and refined the lowest, which it also tried at 24 other places. Another learned potential climbed from 32 copies of the lowest tops. DFT tried 2 of the lowest paths, and a lower one may exist. Moves between sites and conformers are taken to be faster than the step. One calculator jumped between all these structures, which is the likely cause of any warning on its trajectory's energy.", "known_errors": ["Against 15 barriers of small molecules on Ru, Rh, Ir and NiAl, derived from measurements (three are those of functionals that match molecular beams, one of them RPBE), the mean absolute error was 0.41 eV (46% of the mean size) in rev-vdW-DF2, 0.50 (55%) in r²SCAN+rVV10, 0.35 (39%) in optB88-vdW and 0.16 (18%) in RPBE. On average rev-vdW-DF2 put the 7 from the gas 0.56 eV (77%) too low, the 5 splittings on the surface 0.29 eV (31%) too low and the 3 recombinations 0.28 eV (22%) too high. In rev-vdW-DF2, 29 differences between them of over 0.2 eV (0.87 on average) were 58% off, and 86% had the right sign. So rev-vdW-DF2 missed our pass mark (0.2 eV and 25%, with differences under 50% off and 85% right in sign). RPBE met it. Trends between faces are barely tested. No measured case had a halogen, a precursor or a large ligand, or was on Mo or a silicide.", "A random 162 steps were searched again on PET-MAD alone, about three times as hard and from another seed. In rev-vdW-DF2 its top was over 0.1 eV lower (about 14% of a typical barrier) in 24, and that much higher in 11. Only 10 of the lower ones were converged saddles that lead to the products, and those were at most 0.5 eV lower.", "As a test of the program alone, VASP made r²SCAN+rVV10 single points on the same structures for 1099 steps of smaller fragments without spin. Its barriers differed from our DFT code's by a mean 0.004 eV (0.6% of their mean size), and by at most 0.03."], "outcome": "The top is a saddle that was converged on DFT's forces, with a negative curvature along its mode. DFT relaxations from its two sides gave the structures before and after it. Those could stop at 0.05 eV/Å, so either may be a shelf and no true minimum.", "top_above_the_reactants_eV": {"rev-vdW-DF2": 0.36, "r²SCAN+rVV10": 0.49, "optB88-vdW": 0.46, "RPBE": 0.54, "range": "0.18 eV, 39% of their mean size (0.13 eV without RPBE)"}, "reaction_energy_eV": {"rev-vdW-DF2": -0.11, "r²SCAN+rVV10": -0.04, "optB88-vdW": 0.0, "RPBE": 0.04, "range": "0.15 eV, of values near zero (0.11 eV without RPBE)", "signs": "differ, but only by RPBE's"}, "rates": {"about": "By transition-state theory, at kT/h over the highest in free energy of the top and the two sides, with no tunnelling, diffusion or count of equivalent paths. Where two fragments meet, a constant is per site, and is to be multiplied by both coverages. The adsorbate's atoms vibrate harmonically on a rigid slab, with imaginary modes and those under 50 cm⁻¹ raised to that, which understates the entropy of what is loosely bound.", "°C": [200, 300, 400], "forward": {"rev-vdW-DF2_zero_point_change_to_the_top_eV": -0.06, "rev-vdW-DF2_prefactor_over_the_top_at_300_°C_per_s": "2.8e+12", "log10_rate_constant_per_s": {"rev-vdW-DF2": [9.2, 9.7, 10.2], "r²SCAN+rVV10": [7.8, 8.7, 9.2], "optB88-vdW": [8.1, 8.9, 9.4], "RPBE": [7.3, 8.2, 8.9], "range": [1.9, 1.5, 1.3], "range_without_RPBE": [1.4, 1.0, 1.0]}}, "backward": {"rev-vdW-DF2_zero_point_change_to_the_top_eV": -0.04, "rev-vdW-DF2_prefactor_over_the_top_at_300_°C_per_s": "8.5e+12", "log10_rate_constant_per_s": {"rev-vdW-DF2": [8.3, 9.2, 9.8], "r²SCAN+rVV10": [7.8, 8.7, 9.4], "optB88-vdW": [8.5, 9.3, 9.9], "RPBE": [8.1, 9.0, 9.6], "range": [0.7, 0.6, 0.5], "range_without_RPBE": [0.7, 0.6, 0.5]}}}, "in_rev-vdW-DF2": {"apart": {"SiH2*": "Si to 2 Si and 1 Ti", "H*": "H to 1 Si and 1 Ti", "SiH*": "Si to 3 Si and 2 Ti"}, "along_the_path": {"before": {"eV_against_the_top_on_the_structures_mesh": -0.1, "parting_Si1–H2_Å": 1.66, "bonded": "Si to 1 Si and 2 Ti; H to 1 Ti"}, "top": {"eV_against_the_top_on_the_structures_mesh": 0.0, "parting_Si1–H2_Å": 1.94, "bonded": "Si to 1 Si and 3 Ti; H to 1 Ti"}, "after": {"eV_against_the_top_on_the_structures_mesh": -0.26, "parting_Si1–H2_Å": 2.83, "bonded": "Si to 2 Si and 3 Ti; H to 1 Si and 1 Ti"}}, "at_the_top": {"bonds_to_the_slab_Å": {"Si1–Si(s)": [2.35], "Si1–Ti(s)": [2.52, 2.7, 3.04], "H2–Ti(s)": [1.84]}, "own_bonds_Å": {"Si1–H3": 1.5}, "bader_charge_e": -0.49, "bader_charges_e": {"Si1": 0.58, "H2": -0.45, "H3": -0.62}, "work_function_eV": {"clean": 4.68, "with_it": 4.64}, "d_band_centre_of_the_bonded_atoms_when_clean_eV": 1.1, "largest_move_of_a_slab_atom_Å": 1.09, "wavenumbers_cm-1": "465i 172 265 278 552 598 699 1363 2112", "structure_Å": "Si1 0.00 0.00 0.42; H2 -1.16 -1.54 0.67; H3 0.51 -0.24 1.80; Ti(s) 0.89 -0.55 -1.88; Ti(s) -2.06 -1.15 -0.90; Ti(s) 0.70 2.60 -0.99; Si(s) -1.43 1.87 0.31"}}, "notes_on_the_results": {"doubts": ["The top moves an atom of the slab by 1.09 Å, so it doesn't simply lie on the face as that was cut."]}, "run_times": ["a search for a fragment's poses with the learned potential PET-MAD (75 atoms): 102 s on 16 vCPUs (AMD EPYC).", "a search for a step's saddles with the learned potential PET-MAD (75 atoms): 820 s on 16 vCPUs (AMD EPYC).", "rev-vdW-DF2 search for a saddle and its ends in our DFT code, with the learned potential PET-MAD choosing the steps (75 atoms): 436 s on 16 vCPUs (AMD EPYC).", "rev-vdW-DF2 relaxation of a slab in our DFT code (72 atoms): 25 s on 16 vCPUs (AMD EPYC).", "rev-vdW-DF2 single point on a slab in our DFT code, with a search for lower electronic states, 3 runs (72 to 75 atoms): 15 to 210 s each on 16 vCPUs (AMD EPYC).", "r²SCAN+rVV10 single point on a slab in our DFT code, with a search for lower electronic states, 2 runs (72 to 75 atoms): 68 to 130 s each on 16 vCPUs (AMD EPYC).", "optB88-vdW single point on a slab in our DFT code, with a search for lower electronic states, 2 runs (72 to 75 atoms): 23 to 43 s each on 16 vCPUs (AMD EPYC).", "RPBE single point on a slab in our DFT code, with a search for lower electronic states, 2 runs (72 to 75 atoms): 31 to 37 s each on 16 vCPUs (AMD EPYC).", "searches for saddles and their ends with a learned potential, and not DFT (75 atoms): 12 s on one shared H100.", "rev-vdW-DF2 force constants of an adsorbate by finite differences in our DFT code (75 atoms): 229 s on 16 vCPUs (AMD EPYC)."]}